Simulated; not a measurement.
{"formula": "Sr2FeO3Br", "space_group": "P4/nmm", "property": "magnetic ordering temperature, exchange couplings and magnons", "method": {"name": "r²SCAN linear response, with a classical Monte Carlo", "program": "The DFT code and UppASD 6.0.2"}, "notes": ["The spins are turned slightly, with all the electrons free to relax, and the energy is mapped on E = −Σ J e·e over pairs of unit vectors, so a positive J favours parallel spins.", "The magnons are from linear spin-wave theory without anisotropy.", "The response leaves out the U with which the crystal was relaxed.", "The Curie–Weiss temperature is much rougher than an ordering temperature, and can have the wrong sign where couplings compete.", "A coupling's neighbours are the number of such pairs that an atom of its first site has, on average.", "With the same couplings, quantum spins S would have mean-field and Curie–Weiss temperatures (S + 1)/S times as large as these classical ones.", "An element's sites are numbered as they come in the structure.", "The remaining notes are on the crystal's structure and ground state.", "In our tests on oxides, the gap in r²SCAN with a U missed measured ones by 0.5 eV on average, and was about as often too wide as too narrow.", "r²SCAN+U+rVV10 can choose the wrong magnetic order, or give one to a crystal that really has none."], "caution": "Some of these results are doubtful; see the notes after them.", "structure": {"origin_choice": 2, "cell": {"a": 3.929, "c": 15.15}, "sites": [["Sr", "2c", 0.25, 0.25, 0.0905], ["Sr", "2c", 0.25, 0.25, 0.3234], ["Fe", "2c", 0.25, 0.25, 0.8048], ["O", "2c", 0.25, 0.25, 0.9299], ["O", "4f", 0.75, 0.25, 0.2168], ["Br", "2c", 0.25, 0.25, 0.5848]], "relaxed_in": "r²SCAN+U+rVV10 (U = 2.5 eV on Fe)", "starting_structure": "a measured one from the Crystallography Open Database"}, "values": {"neel_temperature_K": 336, "mean_field_temperature_K": 753, "curie_weiss_temperature_K": -703, "model_keeps_the_order": true, "magnon_bandwidth_meV": 83, "fastest_magnon_speed_km_per_s": 35, "slowest_magnon_speed_km_per_s": 0.18, "mean_spins_with_what_they_induce_μB": {"Fe": 4.76}, "chief_couplings": [{"pair": "Fe–Fe", "distance_Å": 3.93, "neighbours": 4, "spins": "opposed", "J_meV": -46.8}, {"pair": "Fe–Fe", "distance_Å": 5.56, "neighbours": 4, "spins": "parallel", "J_meV": 1.2}, {"pair": "Fe–Fe", "distance_Å": 6.53, "neighbours": 4, "spins": "half opposed", "J_meV": -0.3}, {"pair": "Fe–Fe", "distance_Å": 7.86, "neighbours": 4, "spins": "parallel", "J_meV": 0.6}]}, "ground_state": {"method": "r²SCAN+U+rVV10", "program": "dft", "energy_above_hull_meV_per_atom": 0, "magnetic_order": "antiferromagnetic"}, "notes_on_the_results": {"notes": ["In this calculation it is an insulator. The moment on O1 (0.24 μB) counts as induced, and not as a spin. Induced moments are by Hirshfeld's partitioning.", "All of one atom's couplings add up to: Fe +195 meV. In such a sum each counts as positive where it favours this order. The model fades them out between 7 and 14 Å, and each sum is of the faded ones, though the chief couplings are given whole. In the model, parallel spins lie 188 meV per spin above this order, with the structure held.", "In the model this order is stable against every small turn, so no spiral, canting or other order lies lower.", "In one direction its order has next to no stiffness, since its layers or chains are hardly coupled or since couplings cancel, and a lone layer or chain of such spins never quite orders. So the Monte Carlo's figure is only an estimate: the temperature at which the order spreads across the finite sample that was simulated, or across one of its layers. Whether and where the real crystal orders would depend on its anisotropy and on quantum fluctuations, which are left out.", "The response is on a k-mesh of 36 points, with a smearing of 0.05 eV.", "For Cr, Mn, Fe and Ni, r²SCAN's couplings are usually too strong (judging by Alaei et al., arXiv:2504.15764). Classical spins order too low, which partly hides that in the temperature."]}, "run_times": {"this_property": ["r²SCAN single point (28 atoms, 32 k-points, spin-polarised, light settings): 12 s on 16 vCPUs (AMD EPYC).", "r²SCAN single point with exchange couplings (28 atoms, 36 k-points, spin-polarised): 4.3 min on 16 vCPUs (Intel Xeon).", "UppASD, classical Heisenberg Monte Carlo temperature scan with the model's ground state and spin waves (4 spins and 184 couplings per cell, supercells of some thousands of spins): 3.1 min on 2 vCPUs (AMD EPYC).", "Together these used 78 vCPU-minutes."]}}